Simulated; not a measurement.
{"formula": "Ba2SrCaSb2O", "space_group": "Immm", "property": "phonon spectrum", "method": {"name": "harmonic phonons by finite displacements in r²SCAN+rVV10", "program": "The DFT code for the forces and phonopy 4.13 for the interpolation, with our own scripts for the force constants and sums", "known_error": "In our tests of r²SCAN on insulators without moments, the highest optical frequency at Γ, without any longitudinal shift, was typically 1.3% from the measured one (91 crystals) and the entropy at 298 K 1.2% (62), with nine in ten within about 6 and 4%, but one soft polar mode was 30% too low."}, "notes": ["The force constants are from frozen waves at 5 distinct wavevectors, on a superlattice that is at least 9 Å across.", "The LO–TO splitting is from Born charges and ε∞ found by perturbation theory with r²SCAN.", "The optical frequencies at Γ are without the shift of the longitudinal modes.", "On a superlattice under 10 Å across the displacements may be off by 5% or more, since it has few of the long waves on which they rest.", "The sums over the modes are given whether or not the crystal survives to each temperature, and leave out anharmonicity and thermal expansion.", "An instability between the calculated wavevectors could be missed, as could a weak one to a uniform strain.", "The Debye temperature is that of a Debye spectrum with the same mean frequency, and can lie far from the usual one, which rests on the sound waves.", "The dispersion's lines are in the reciprocal axes of the conventional cell, and run from Γ up to the wave that doubles the primitive cell. A point with * is interpolated, which is least sure for the lowest branches, and can make a real mode imaginary. At ζ = 0 the longitudinal modes have their shift for that direction. On a superlattice under 10 Å across, a low mode with * can be off by half or more, as one was in our test of HfVGe.", "Wavevectors q are in the reciprocal axes of the conventional cell.", "The values leave out spin–orbit coupling.", "The remaining notes are on the crystal's structure and ground state.", "Without spin–orbit coupling, a narrow gap in r²SCAN+rVV10 of a compound of Sb, Te, Hg or Tl can be too wide as well as too narrow.", "With spin–orbit coupling a gap in r²SCAN+rVV10 is usually too narrow, so it needn't be nearer the real one than the gap without."], "structure": {"cell": {"a": 4.924, "b": 5.021, "c": 17.775}, "sites": [["Ba", "4i", 0, 0, 0.3338], ["Sr", "2b", 0, 0.5, 0.5], ["Ca", "2d", 0.5, 0, 0.5], ["Sb", "4i", 0, 0, 0.1302], ["O", "2c", 0.5, 0.5, 0]], "relaxed_in": "r²SCAN+rVV10", "starting_structure": "a calculated one from the Open Quantum Materials Database"}, "values": {"has_imaginary_modes": false, "highest_frequency_cm-1": 396, "optical_frequencies_at_gamma_cm-1": [57, 63, 74, 84, 90, 90, 100, 104, 108, 112, 115, 118, 131, 162, 190, 213, 260, 307], "highest_longitudinal_frequency_at_gamma_cm-1": 345, "frequencies_at_zone_boundary_cm-1": {"q = (0, 0, 1)": [27, 29, 47, 54, 64, 71, 90, 93, 94, 99, 102, 104, 115, 118, 128, 131, 162, 191, 214, 293, 308], "q = (0, 1/2, 1/2)": [56, 64, 66, 72, 76, 84, 86, 92, 99, 102, 109, 111, 131, 135, 141, 151, 170, 172, 209, 224, 396], "q = (1/2, 0, 1/2)": [57, 62, 73, 77, 77, 80, 83, 87, 89, 100, 104, 116, 132, 134, 138, 168, 177, 202, 208, 303, 306], "q = (1/2, 1/2, 0)": [62, 64, 65, 68, 78, 78, 80, 89, 93, 98, 100, 105, 107, 113, 136, 158, 205, 208, 238, 286, 379]}, "dispersion_cm-1": {"(ζ, 0, 0)": {"ζ = 0": [0, 0, 0, 57, 63, 74, 86, 90, 90, 100, 103, 108, 112, 118, 131, 142, 179, 190, 249, 260, 307], "ζ = 1/4*": [40, 47, 58, 64, 66, 72, 91, 94, 95, 98, 99, 111, 112, 129, 144, 146, 182, 194, 238, 277, 306], "ζ = 1/2*": [56, 63, 73, 76, 77, 81, 83, 87, 89, 100, 103, 116, 132, 134, 138, 168, 177, 202, 208, 303, 306], "ζ = 3/4*": [49, 53, 55, 60, 66, 80, 85, 90, 96, 96, 108, 110, 110, 132, 137, 140, 183, 194, 246, 269, 307], "ζ = 1": [27, 29, 47, 54, 64, 71, 90, 93, 94, 99, 102, 104, 115, 118, 128, 131, 162, 191, 214, 293, 308]}, "(0, ζ, 0)": {"ζ = 0": [0, 0, 0, 57, 63, 74, 84, 90, 90, 103, 108, 112, 115, 118, 131, 131, 162, 194, 213, 260, 345], "ζ = 1/4*": [37, 46, 55, 64, 70, 75, 87, 92, 95, 104, 106, 116, 121, 126, 133, 143, 159, 189, 211, 243, 372], "ζ = 1/2*": [55, 64, 67, 72, 76, 84, 87, 90, 99, 103, 108, 111, 130, 135, 142, 151, 170, 172, 209, 224, 396], "ζ = 3/4*": [51, 53, 56, 64, 64, 80, 85, 90, 97, 101, 102, 113, 122, 129, 134, 139, 159, 187, 212, 251, 363], "ζ = 1": [27, 29, 47, 54, 64, 71, 90, 93, 94, 99, 102, 104, 115, 118, 128, 131, 162, 191, 214, 293, 308]}, "(0, 0, ζ)": {"ζ = 0": [0, 0, 0, 57, 63, 84, 90, 90, 100, 103, 108, 111, 112, 115, 120, 138, 162, 190, 213, 297, 307], "ζ = 1/4*": [9, 10, 18, 56, 62, 85, 89, 90, 100, 103, 105, 107, 115, 117, 120, 137, 162, 190, 213, 296, 307], "ζ = 1/2*": [18, 19, 36, 53, 59, 86, 87, 92, 98, 100, 103, 106, 115, 119, 122, 135, 162, 190, 214, 295, 307], "ζ = 3/4*": [24, 26, 49, 52, 56, 79, 89, 93, 94, 100, 102, 105, 115, 119, 126, 133, 162, 191, 214, 293, 308], "ζ = 1": [27, 29, 47, 54, 64, 71, 90, 93, 94, 99, 102, 104, 115, 118, 128, 131, 162, 191, 214, 293, 308]}}, "density_of_states": {"bin_width_cm-1": 20, "percent_of_modes": [0, 1, 7, 17, 19, 16, 11, 3, 3, 4, 5, 4, 1, 1, 1, 1, 1, 1, 1, 1]}, "mean_frequency_cm-1": 130, "mean_frequency_by_element_cm-1": {"Ba": 80, "Sr": 129, "Ca": 165, "Sb": 96, "O": 262}, "debye_temperature_of_the_mean_frequency_K": 249, "widest_gap_cm-1": 0, "zero_point_energy_meV_per_atom": 24.1, "vibrational_free_energy_meV_per_atom": {"50 K": 23, "100 K": 17, "200 K": -9, "298 K": -46, "600 K": -203, "1000 K": -471}, "vibrational_entropy_J_per_K_mol_atoms": {"50 K": 6.3, "100 K": 16.8, "200 K": 31.4, "298 K": 40.7, "600 K": 57.8, "1000 K": 70.5}, "isochoric_heat_capacity_J_per_K_mol_atoms": {"50 K": 11.3, "100 K": 18.7, "200 K": 22.8, "298 K": 23.9, "600 K": 24.7, "1000 K": 24.8}, "isochoric_specific_heat_at_298_K_J_per_g_K": 0.253, "mean_on_site_force_constant_N_per_m": {"Ba": 59, "Sr": 97, "Ca": 70, "Sb": 71, "O": 70}, "rms_displacement_along_one_axis_at_298_K_Å": {"Ba": 0.106, "Sr": 0.093, "Ca": 0.105, "Sb": 0.096, "O": 0.115}, "rms_displacement_along_one_axis_at_0_K_Å": {"Ba": 0.041, "Sr": 0.042, "Ca": 0.054, "Sb": 0.04, "O": 0.069}, "rms_displacement_by_axis_at_298_K_Å": {"Ba": {"a": 0.104, "b": 0.102, "c": 0.114}, "Sr": {"a": 0.095, "b": 0.084, "c": 0.1}, "Ca": {"a": 0.104, "b": 0.101, "c": 0.11}, "Sb": {"a": 0.093, "b": 0.099, "c": 0.096}, "O": {"a": 0.107, "b": 0.084, "c": 0.145}}}, "ground_state": {"method": "r²SCAN+rVV10", "program": "dft", "energy_above_hull_meV_per_atom": 9, "magnetic_order": "none"}, "notes_on_the_results": {"notes": ["The zone's boundary is listed only where a wave doubles the cell. The softest mode there has 41% of its kinetic energy on Sb, 33% on Ba and 16% on Sr, and moves the atoms mostly along a.", "The spectrum has no gap wider than 6 cm⁻¹."]}, "run_times": {"this_property": ["r²SCAN+rVV10 single point, 38 runs: from 12 s (7 atoms, 256 k-points) to 31 s (14 atoms, 128 k-points) on 16 vCPUs (AMD EPYC), summing to 15 min.", "r²SCAN DFPT permittivity and Born charges with their ground state (7 atoms, 240 k-points, further k-points of its own for the field's response): 49 s on 16 vCPUs (AMD EPYC).", "phonopy, phonon spectrum and thermal properties from given force constants (7 atoms): 2 s on 4 vCPUs (AMD EPYC).", "phonopy, phonon density of states from given force constants (7 atoms): 2 s on 4 vCPUs (AMD EPYC).", "phonopy, phonon dispersion from given force constants (7 atoms): 2 s on 4 vCPUs (AMD EPYC).", "Together these used 4.1 vCPU-hours."]}}